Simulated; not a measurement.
{"formula": "SiC", "space_group": "P6_3mc", "property": "a dopant's or impurity's charge states, levels and formation energy", "of": {"defect": "Fe on C's site", "site": ["C", "2a", 0, 0, 0.1874]}, "series": ["Guests on C's site in SiC (P6_3mc)", "Fe on C's site in different crystals"], "results": {"r²SCAN": {"method": {"name": "r²SCAN supercell at one k-point, searched from several starting structures in PBEsol, corrected for its size, and set against HSE06's band edges, with the energies of the states that are stable or nearly so from a larger supercell of 184 atoms", "program": "VASP 6.6.1 for the supercells and the alignment of the band edges, and our DFT code for the host's permittivities, gap in HSE06 and competing phases, with our own scripts for the search, the relaxations and the size correction", "known_error": "As it's run here, against 45 measured levels of 3d metals on a site (19 in Si or Ge), this method was 0.21 eV off on average, or 17% of the gap (101% at worst), and mostly too high, where guessing mid-gap is 24% off. Any that it didn't find in the gap (8) count as at its edge. That missed our pass mark, since it often mistook the change from one guest to another. As it's run here, 30 levels of 3d metals were 0.19 eV from measured ones on average, or 22% of their mean depth, and mostly too high. Any that it didn't find in the gap (1) count as at its edge. The tests of the method as it's run here weren't blind: the calculation, and our rules for which values count, were refined after results on those cases had been seen, though nothing was fitted to them. With earlier builds and no larger supercell, a blind test passed our mark on 28 levels of Ti to Cu, nearly all in tetrahedral semiconductors, whose depths were 0.18 eV from measured ones on average (21% of the mean depth), though both in gaps of over 3.5 eV were 0.8 eV too high. Formation energies were checked only for 8 interstitial 3d metals in Si, and were 0.43 eV (16%) from measured ones on average, and mostly too low.", "formation_energies": "They are VASP's, all lowered by 0.04 eV, which is our DFT code's difference from it on single points at a charge of +1, each with its own elements. That is because VASP's PAW files here are lighter."}, "values": {"host_band_gap_in_HSE06_eV": 3.14, "stable_charges": [3, 2, 1, 0, -2], "transition_levels": [{"charges": "+3/+2", "above_valence_band_eV": 0.3, "below_conduction_band_eV": 2.84}, {"charges": "+2/+1", "above_valence_band_eV": 1.06, "below_conduction_band_eV": 2.08}, {"charges": "+1/0", "above_valence_band_eV": 1.73, "below_conduction_band_eV": 1.41}, {"charges": "0/-2", "above_valence_band_eV": 3.06, "below_conduction_band_eV": 0.08}], "formation_energy_with_fermi_level_at_valence_band_top_eV": {"+3": 2.52, "+2": 2.82, "+1": 3.88, "0": 5.62, "-1": 8.89, "-2": 11.73}, "formation_energy_with_fermi_level_in_mid_gap_eV": 5.45, "growth_for_these_energies": {"favours_the_defect": "most", "chemical_potentials_from_elements_at_0_K_eV": {"Fe": -0.17, "C": -0.22}, "in_equilibrium_with": ["solid FeSi from the Materials Project"]}, "unpaired_electrons": {"+3": 3, "+2": 2, "+1": 1, "0": 0, "-2": 0}, "capture_of_a_carrier": {"charge_before": 0, "captures": "hole", "zero_phonon_line_eV": 1.73, "relaxation_energy_eV": 0.45, "mean_phonon_energy_meV": 73, "huang_rhys_factor": 6.2, "classical_barrier_to_nonradiative_capture_eV": 0.9, "emission_peak_if_radiative_eV": 1.28, "emission_width_at_300_K_eV": 0.45}}, "bader_charges": {"method": "Bader's partition of r²SCAN's density in our DFT code, on VASP's structures and spins, in units of e. They are usually much smaller than formal charges.", "by_the_cell's_charge": {"+3": {"guest": 0.06, "atom_that_it_replaces": -2.89, "nearest_neighbours": [{"element": "Si", "count": 3, "mean_charge": 2.44, "in_the_perfect_crystal": 2.89}, {"element": "C", "count": 3, "mean_charge": -2.7, "in_the_perfect_crystal": -2.89}]}, "+2": {"guest": -0.56, "atom_that_it_replaces": -2.89, "nearest_neighbours": [{"element": "Si", "count": 3, "mean_charge": 2.62, "in_the_perfect_crystal": 2.89}, {"element": "C", "count": 3, "mean_charge": -2.81, "in_the_perfect_crystal": -2.89}]}, "+1": {"guest": -0.85, "atom_that_it_replaces": -2.89, "nearest_neighbours": [{"element": "Si", "count": 3, "mean_charge": 2.54, "in_the_perfect_crystal": 2.89}, {"element": "C", "count": 3, "mean_charge": -2.81, "in_the_perfect_crystal": -2.89}]}, "0": {"guest": -1.23, "atom_that_it_replaces": -2.89, "nearest_neighbours": [{"element": "Si", "count": 3, "mean_charge": 2.52, "in_the_perfect_crystal": 2.89}, {"element": "C", "count": 3, "mean_charge": -2.83, "in_the_perfect_crystal": -2.89}]}, "−2": {"guest": -0.93, "atom_that_it_replaces": -2.89, "nearest_neighbours": [{"element": "Si", "count": 6, "mean_charge": 2.5, "in_the_perfect_crystal": 2.89}, {"element": "C", "count": 3, "mean_charge": -2.84, "in_the_perfect_crystal": -2.89}]}}}, "second_code": {"method": "Our DFT code repeated the stable states in r²SCAN as single points on VASP's structures and spins, with its own PAW files and its own energies of the elements. It then searched each for a lower electronic state, with the spin free and the atoms held. The structures, the band edges, any change in a larger supercell and any hydrogen-like estimate are taken from the first calculation, so those aren't checked.", "levels_above_valence_band": {"(+3/+2)": {"VASP_eV": 0.3, "dft_eV": 0.33, "difference_as_percent_of_the_gap": 0.9}, "(+2/+1)": {"VASP_eV": 1.06, "dft_eV": 1.09, "difference_as_percent_of_the_gap": 0.8}, "(+1/0)": {"VASP_eV": 1.73, "dft_eV": 1.75, "difference_as_percent_of_the_gap": 0.7}, "(0/−2)": {"VASP_eV": 3.06, "dft_eV": 3.05, "difference_as_percent_of_the_gap": -0.4}}, "formation_energy_from_the_elements_in_mid_gap": {"VASP_eV": 5.54, "dft_eV": 5.5, "difference_as_percent": -0.7}, "search_by_charge": {"+3": "It found no state more than 0.05 eV lower.", "+2": "It found no state more than 0.05 eV lower.", "+1": "It found no state more than 0.05 eV lower.", "0": "It found no state more than 0.05 eV lower.", "−2": "It found no state more than 0.05 eV lower."}}, "g0w0": {"method": "Our DFT code ran G₀W₀ from r²SCAN, without spin–orbit coupling, on the host's own cell, with a k-mesh of 6×6×2, and on the defect's closed shells, with the supercell's 96 sites and one k-point. A closed shell's quasiparticle gives the level with the atoms held, and our own code corrects that for the cell's size, taking its charge as a point. VASP's energy of the relaxation that follows is added where an electron leaves, and subtracted where one arrives. A level that takes several electrons at once is the mean of its steps. These levels weren't converged in the cell's size or checked against measurements, and a d or f level can depend strongly on the functional from which G₀W₀ starts.", "host's_gap_eV": 3.47, "levels": {"(+1/0)": {"r²SCAN's_level_as_percent_of_HSE06's_gap": 55, "G₀W₀'s_level_above_its_valence_band_eV": 1.76, "as_percent_of_its_gap": 51, "steps": [{"from_charge": 0, "to_charge": 1, "G₀W₀'s_level_with_the_atoms_held_eV": 1.31, "r²SCAN's_relaxation_energy_eV": 0.45}]}, "(0/−2)": {"r²SCAN's_level_as_percent_of_HSE06's_gap": 97, "G₀W₀'s_level_above_its_valence_band_eV": 3.22, "as_percent_of_its_gap": 93, "steps": [{"from_charge": 0, "to_charge": -1, "G₀W₀'s_level_with_the_atoms_held_eV": 3.82, "r²SCAN's_relaxation_energy_eV": 0.36, "change_in_a_larger_supercell_eV": -0.01}, {"from_charge": -2, "to_charge": -1, "G₀W₀'s_level_with_the_atoms_held_eV": 2.74, "r²SCAN's_relaxation_energy_eV": 0.2, "change_in_a_larger_supercell_eV": 0.04}]}}}}, "HSE06": {"method": {"name": "HSE06 supercell at one k-point, with the atoms relaxed from where r²SCAN left them after a search in PBEsol, and also from where the other hybrid did, and corrected for its size, with r²SCAN's changes of energy in a larger supercell of 184 atoms", "program": "Our DFT code, after the semilocal runs in VASP 6.6.1, with our own scripts for the search, the relaxations and the size correction", "known_error": "As it's run here, against 45 measured levels of 3d metals on a site (19 in Si or Ge), this method was 0.18 eV off on average, or 16% of the gap (101% at worst), where guessing mid-gap is 24% off. Any that it didn't find in the gap (7) count as at its edge. That missed our pass mark, since it often mistook the change from one guest to another. As it's run here, 30 levels of 3d metals were 0.18 eV from measured ones on average, or 21% of their mean depth. Any that it didn't find in the gap (5) count as at its edge. The tests of the method as it's run here weren't blind: the calculation, and our rules for which values count, were refined after results on those cases had been seen, though nothing was fitted to them."}, "values": {"host_band_gap_eV": 3.14, "stable_charges": [3, 2, 1, 0, -2], "further_charges_may_be_stable": true, "transition_levels": [{"charges": "+3/+2", "above_valence_band_eV": 0.34, "below_conduction_band_eV": 2.79}, {"charges": "+2/+1", "above_valence_band_eV": 1.14, "below_conduction_band_eV": 2.0}, {"charges": "+1/0", "above_valence_band_eV": 1.89, "below_conduction_band_eV": 1.25}, {"charges": "0/-2", "above_valence_band_eV": 2.96, "below_conduction_band_eV": 0.18}], "capture_of_a_carrier": {"charge_before": 0, "captures": "hole", "zero_phonon_line_eV": 1.89, "relaxation_energy_eV": 0.5, "mean_phonon_energy_meV": 71, "huang_rhys_factor": 7.1, "classical_barrier_to_nonradiative_capture_eV": 0.95, "emission_peak_if_radiative_eV": 1.39, "emission_width_at_300_K_eV": 0.48}}}, "DD-RSH-CAM": {"method": {"name": "DD-RSH-CAM supercell at one k-point, with the atoms relaxed from where r²SCAN left them after a search in PBEsol, and also from where the other hybrid did, and corrected for its size, with r²SCAN's changes of energy in a larger supercell of 184 atoms", "program": "Our DFT code, after the semilocal runs in VASP 6.6.1, with our own scripts for the search, the relaxations and the size correction", "known_error": "As it's run here, against 42 measured levels of 3d metals on a site (19 in Si or Ge), this method was 0.23 eV off on average, or 19% of the gap (89% at worst), where guessing mid-gap is 24% off. Any that it didn't find in the gap (7) count as at its edge. That missed our pass mark, since it often mistook the change from one guest to another. It gave no value for 3 more. As it's run here, 27 levels of 3d metals were 0.44 eV from measured ones on average, or 51% of their mean depth. We count that as a miss. Any that it didn't find in the gap (7) count as at its edge. It gave no value for 3 more, which may be the harder ones. The tests of the method as it's run here weren't blind: the calculation, and our rules for which values count, were refined after results on those cases had been seen, though nothing was fitted to them."}, "values": {"host_band_gap_eV": 3.34, "stable_charges": [3, 2, 1, 0, -1], "transition_levels": [{"charges": "+3/+2", "above_valence_band_eV": 0.98, "below_conduction_band_eV": 2.36}, {"charges": "+2/+1", "above_valence_band_eV": 1.58, "below_conduction_band_eV": 1.76}, {"charges": "+1/0", "above_valence_band_eV": 2.57, "below_conduction_band_eV": 0.76}, {"charges": "0/-1", "above_valence_band_eV": 2.95, "below_conduction_band_eV": 0.39}], "capture_of_a_carrier": {"charge_before": 2, "captures": "electron", "zero_phonon_line_eV": 1.76, "relaxation_energy_eV": 0.41, "mean_phonon_energy_meV": 66, "huang_rhys_factor": 6.2, "classical_barrier_to_nonradiative_capture_eV": 1.11, "emission_peak_if_radiative_eV": 1.35, "emission_width_at_300_K_eV": 0.42}}}}, "agreement": "The functionals r²SCAN, HSE06 and DD-RSH-CAM agree that this defect can turn positive (a donor level) or negative (an acceptor level), but not on its charges: in r²SCAN and HSE06 it is stable at a charge of +3, +2, +1, 0 and −2; in DD-RSH-CAM at +3, +2, +1, 0 and −1. A level counts here however deep it is, and needn't dope the crystal. Further charges may be stable in HSE06. Of the levels that can be compared, (+1/0) differs most: r²SCAN, HSE06 and DD-RSH-CAM put it 55%, 60% and 77% of the way up their gaps, and differ by 22% of the gap. These results aren't independent: the hybrids start from r²SCAN's structures and spins, or from each other's, and try no other charge, and r²SCAN takes HSE06's band edges.", "formation_energy_from_the_elements_in_mid_gap": {"about": "The guest comes from its element at 0 K, and any atom that it replaces returns to its own, so no compound limits their chemical potentials. The Fermi level is in the middle of HSE06's gap, and each method has its own lowest charge there. The elements have r²SCAN's structures and magnetic orders in each method, but for weak moments and moves worth under 0.05 eV, and any change that r²SCAN found in a larger supercell is added in each. Unless it's noted otherwise, the r²SCAN and rev-vdW-DF2 values are VASP's, shifted by our DFT code's difference from it on single points in r²SCAN. The HSE06 value comes from the same code and supercells as its levels, with no dispersion forces. The rev-vdW-DF2 value comes from single points in VASP on r²SCAN's structures and spins, at each charge within 0.5 eV of the lowest in r²SCAN. HSE06's and rev-vdW-DF2's formation energies haven't been checked against measurements. The charge in mid-gap is +1 in r²SCAN, +1 in HSE06, 0 in rev-vdW-DF2. HSE06's value rests on elemental Fe, and a hybrid is poorly suited to a magnetic metal.", "r²SCAN": {"program": "VASP, shifted towards our DFT code", "charge": 1, "energy_eV": 5.5}, "HSE06": {"program": "our DFT code", "charge": 1, "energy_eV": 5.67, "by_charge_with_fermi_level_at_valence_band_top_eV": {"+3": 2.61, "+2": 2.96, "+1": 4.1, "0": 5.99, "−2": 11.91}}, "rev-vdW-DF2": {"program": "VASP, shifted towards our DFT code", "charge": 0, "energy_eV": 4.84}, "agreement": {"on_the_sign": "they agree", "spread_eV": 0.83, "spread_as_percent_of_the_mean_size": 16}}, "explaining_quantities": {"about": "These are for the first supercell, and the charges that came out stable, except those whose energy is only an estimate. Each functional relaxes from the last one's structure, and stops once it's predicted to gain under 8 meV more (16 in r²SCAN, after its first step), so distances may be a few hundredths of an Å off its own minimum, or still the last one's. One k-point can split bonds that should be equal, by as much as 6% for a soft centre in a narrow gap, and so a splitting of that size doesn't show a real distortion. A guest's move off its site may be false too. Orbitals are Kohn–Sham ones at the supercell's one k-point, which misses the band edges, and count from that functional's own valence-band top with no correction for the cell's charge, so they aren't transition levels. The nearest atoms needn't all be bonded.", "host_band_edges_on_r²SCAN's_structure_with_the_mean_potentials_aligned": {"r²SCAN": {"valence_band_top_eV": 0.0, "conduction_band_bottom_eV": 2.61}, "HSE06": {"valence_band_top_eV": -0.48, "conduction_band_bottom_eV": 2.66}}, "host_static_permittivity_in_r²SCAN_principal_values": [9.8, 9.8, 10.4], "r²SCAN": {"moments_and_shares": "within VASP's atomic spheres", "nearest_atoms_of_the_replaced_atom_Å": {"Si": [1.89, 1.89, 1.89, 1.89]}, "by_charge": {"+3": {"nearest_atoms_Å": {"C": [2.03, 2.03, 2.03], "Si": [2.22, 2.22, 2.23, 2.51, 2.51, 2.51]}, "guest_off_its_site_Å": 1.54, "largest_move_of_a_host_atom_Å": 0.24, "the_cell's_moment_μB": 3, "moment_on_the_guest_μB": 2.41, "highest_filled_orbital": {"eV": -0.32, "percent_on_the_guest": 2}, "lowest_empty_orbital": {"eV": 0.89, "percent_on_the_guest": 77}}, "+2": {"nearest_atoms_Å": {"Si": [2.15, 2.15, 2.16], "C": [2.3, 2.31, 2.31]}, "guest_off_its_site_Å": 1.02, "largest_move_of_a_host_atom_Å": 0.36, "the_cell's_moment_μB": 2, "moment_on_the_guest_μB": 1.93, "highest_filled_orbital": {"eV": -0.26, "percent_on_the_guest": 44}, "lowest_empty_orbital": {"eV": 1.43, "percent_on_the_guest": 77}}, "+1": {"nearest_atoms_Å": {"Si": [2.09, 2.1, 2.11], "C": [2.21, 2.24, 2.3]}, "guest_off_its_site_Å": 1.12, "largest_move_of_a_host_atom_Å": 0.31, "the_cell's_moment_μB": 1, "moment_on_the_guest_μB": 1.19, "highest_filled_orbital": {"eV": 0.72, "percent_on_the_guest": 76}, "lowest_empty_orbital": {"eV": 1.83, "percent_on_the_guest": 82}}, "0": {"nearest_atoms_Å": {"Si": [2.04, 2.04, 2.05], "C": [2.26, 2.26, 2.26]}, "guest_off_its_site_Å": 1.11, "largest_move_of_a_host_atom_Å": 0.25, "the_cell's_moment_μB": 0, "highest_filled_orbital": {"eV": 1.0, "percent_on_the_guest": 82}, "lowest_empty_orbital": {"eV": 2.96, "percent_on_the_guest": 36}}, "-2": {"nearest_atoms_Å": {"C": [2.07, 2.07, 2.07], "Si": [2.11, 2.11, 2.11, 2.31, 2.33, 2.33]}, "guest_off_its_site_Å": 1.71, "largest_move_of_a_host_atom_Å": 0.45, "the_cell's_moment_μB": 0, "highest_filled_orbital": {"eV": 1.77, "percent_on_the_guest": 50}, "lowest_empty_orbital": {"eV": 3.01, "percent_on_the_guest": 5}}}}, "HSE06": {"moments_and_shares": "Hirshfeld's and Voronoi's, in our DFT code", "nearest_atoms_of_the_replaced_atom_Å": {"Si": [1.89, 1.89, 1.89, 1.89]}, "by_charge": {"+3": {"nearest_atoms_Å": {"C": [2.05, 2.05, 2.05], "Si": [2.23, 2.23, 2.24, 2.54, 2.54, 2.54]}, "guest_off_its_site_Å": 1.48, "largest_move_of_a_host_atom_Å": 0.3, "the_cell's_moment_μB": 3, "moment_on_the_guest_μB": 2.59, "highest_filled_orbital": {"eV": -0.34, "percent_on_the_guest": 0}, "lowest_empty_orbital": {"eV": 2.06, "percent_on_the_guest": 52}}, "+2": {"nearest_atoms_Å": {"Si": [2.16, 2.16, 2.17], "C": [2.29, 2.31, 2.31]}, "guest_off_its_site_Å": 1.01, "largest_move_of_a_host_atom_Å": 0.38, "the_cell's_moment_μB": 2, "moment_on_the_guest_μB": 2.04, "highest_filled_orbital": {"eV": -0.26, "percent_on_the_guest": 8}, "lowest_empty_orbital": {"eV": 2.51, "percent_on_the_guest": 38}}, "+1": {"nearest_atoms_Å": {"Si": [2.09, 2.1, 2.12], "C": [2.2, 2.23, 2.33]}, "guest_off_its_site_Å": 1.11, "largest_move_of_a_host_atom_Å": 0.32, "the_cell's_moment_μB": 1, "moment_on_the_guest_μB": 1.38, "highest_filled_orbital": {"eV": 0.63, "percent_on_the_guest": 47}, "lowest_empty_orbital": {"eV": 2.97, "percent_on_the_guest": 37}}, "0": {"nearest_atoms_Å": {"Si": [2.05, 2.05, 2.05], "C": [2.24, 2.25, 2.25]}, "guest_off_its_site_Å": 1.12, "largest_move_of_a_host_atom_Å": 0.29, "the_cell's_moment_μB": 0, "highest_filled_orbital": {"eV": 0.72, "percent_on_the_guest": 57}, "lowest_empty_orbital": {"eV": 3.53, "percent_on_the_guest": 3}}, "-2": {"nearest_atoms_Å": {"C": [2.06, 2.06, 2.06], "Si": [2.1, 2.1, 2.11, 2.32, 2.33, 2.33]}, "guest_off_its_site_Å": 1.71, "largest_move_of_a_host_atom_Å": 0.46, "the_cell's_moment_μB": 0, "highest_filled_orbital": {"eV": 1.76, "percent_on_the_guest": 20}, "lowest_empty_orbital": {"eV": 3.55, "percent_on_the_guest": 1}}}}, "DD-RSH-CAM": {"moments_and_shares": "Hirshfeld's and Voronoi's, in our DFT code", "nearest_atoms_of_the_replaced_atom_Å": {"Si": [1.89, 1.89, 1.89, 1.89]}, "by_charge": {"+3": {"nearest_atoms_Å": {"C": [2.1, 2.1, 2.11], "Si": [2.24, 2.24, 2.26, 2.59, 2.59, 2.6]}, "guest_off_its_site_Å": 1.39, "largest_move_of_a_host_atom_Å": 0.36, "the_cell's_moment_μB": 3, "moment_on_the_guest_μB": 3.02, "highest_filled_orbital": {"eV": -0.35, "percent_on_the_guest": 2}, "lowest_empty_orbital": {"eV": 2.78, "percent_on_the_guest": 17}}, "+2": {"nearest_atoms_Å": {"Si": [2.19, 2.19, 2.2], "C": [2.32, 2.34, 2.35]}, "guest_off_its_site_Å": 0.98, "largest_move_of_a_host_atom_Å": 0.42, "the_cell's_moment_μB": 2, "moment_on_the_guest_μB": 2.71, "highest_filled_orbital": {"eV": 0.16, "percent_on_the_guest": 46}, "lowest_empty_orbital": {"eV": 3.01, "percent_on_the_guest": 32}}, "+1": {"nearest_atoms_Å": {"Si": [2.12, 2.13, 2.15], "C": [2.26, 2.3, 2.4]}, "guest_off_its_site_Å": 1.02, "largest_move_of_a_host_atom_Å": 0.38, "the_cell's_moment_μB": 1, "moment_on_the_guest_μB": 2.35, "highest_filled_orbital": {"eV": 0.99, "percent_on_the_guest": 33}, "lowest_empty_orbital": {"eV": 3.27, "percent_on_the_guest": 11}}, "0": {"nearest_atoms_Å": {"Si": [2.08, 2.08, 2.08], "C": [2.32, 2.32, 2.32]}, "guest_off_its_site_Å": 1.03, "largest_move_of_a_host_atom_Å": 0.26, "the_cell's_moment_μB": 0, "moment_on_the_guest_μB": 1.84, "highest_filled_orbital": {"eV": 1.6, "percent_on_the_guest": 38}, "lowest_empty_orbital": {"eV": 3.43, "percent_on_the_guest": 11}}, "-1": {"nearest_atoms_Å": {"C": [2.01, 2.12, 2.12], "Si": [2.13, 2.14, 2.14, 2.4, 2.4, 2.48]}, "guest_off_its_site_Å": 1.6, "largest_move_of_a_host_atom_Å": 0.53, "the_cell's_moment_μB": 1, "moment_on_the_guest_μB": 1.98, "highest_filled_orbital": {"eV": 1.68, "percent_on_the_guest": 39}, "lowest_empty_orbital": {"eV": 3.65, "percent_on_the_guest": 6}}}}}, "structure": {"host": {"relaxed_in": "r²SCAN", "relaxed_by": "our DFT code", "cell": {"a": 3.078, "c": 10.077}, "sites": [["Si", "2a", 0, 0, 0], ["Si", "2b", "1/3", "2/3", 0.2501], ["C", "2a", 0, 0, 0.1874], ["C", "2b", "1/3", "2/3", 0.4381]], "starting_structure": "a calculated one from the Alexandria database"}, "defect_in_r²SCAN": {"supercell_vectors_Å": [[0.0, 0.0, 10.077], [9.233, 5.331, 0.0], [0.0, 10.662, 0.0]], "the_16_nearest_atoms_from_the_guest_by_charge_Å": {"+3": [["C", -0.3, 0.17, -2.0], ["C", -0.3, 1.94, 0.51], ["C", -1.83, -0.72, 0.51], ["Si", -0.39, -1.78, 1.27], ["Si", 1.35, 1.23, 1.27], ["Si", 1.35, -0.78, -1.6], ["Si", -1.91, 1.1, 1.21], ["Si", -0.29, 2.03, -1.45], ["Si", -1.91, -0.77, -1.45], ["C", 2.84, 0.17, -2.02], ["C", 1.26, -2.55, -2.02], ["C", 2.84, 1.97, 0.51], ["C", -0.29, -3.44, 0.51], ["C", -0.29, -1.64, 3.09], ["C", 1.27, 1.06, 3.09], ["Si", 2.92, -1.69, 1.2]], "+2": [["Si", 0.9, -1.58, 1.14], ["Si", -0.92, 1.57, 1.14], ["Si", -0.92, -0.53, -1.88], ["C", 0.71, 0.41, -2.15], ["C", 2.23, -0.47, 0.35], ["C", 0.71, 2.17, 0.35], ["Si", -2.28, -1.32, 0.94], ["Si", 2.27, -0.5, -1.56], ["Si", 0.7, 2.22, -1.56], ["Si", 2.28, 1.31, 1.02], ["C", -0.84, -2.31, -2.22], ["C", -2.42, 0.43, -2.22], ["C", 0.73, -3.22, 0.35], ["C", -2.42, 2.24, 0.35], ["C", -0.84, 1.34, 2.95], ["C", 0.74, -1.39, 2.95]], "+1": [["Si", 0.74, -1.51, 1.24], ["Si", -1.07, -0.48, -1.74], ["Si", -1.0, 1.45, 1.16], ["C", 0.6, 0.42, -2.08], ["C", 2.15, -0.46, 0.43], ["C", 0.62, 2.18, 0.41], ["Si", 2.17, -0.48, -1.49], ["Si", 0.6, 2.23, -1.48], ["Si", 2.17, 1.33, 1.08], ["Si", -2.34, -1.27, 0.99], ["C", -0.95, -2.27, -2.14], ["C", 0.63, -3.18, 0.43], ["C", -2.55, 0.46, -2.18], ["C", -2.5, 2.25, 0.42], ["C", 0.65, -1.39, 3.05], ["C", -0.94, 1.35, 3.0]], "0": [["Si", 0.71, -1.56, 1.11], ["Si", -1.0, 1.4, 1.11], ["Si", -1.01, -0.58, -1.69], ["C", 2.17, -0.52, 0.37], ["C", 0.63, 0.36, -2.14], ["C", 0.64, 2.14, 0.37], ["Si", 2.17, -0.55, -1.53], ["Si", 0.61, 2.15, -1.53], ["Si", 2.18, 1.26, 1.03], ["Si", -2.25, -1.3, 0.9], ["C", 0.66, -3.26, 0.38], ["C", -2.5, 2.21, 0.38], ["C", -0.93, -2.35, -2.21], ["C", -2.5, 0.37, -2.21], ["C", -0.93, 1.3, 2.96], ["C", 0.66, -1.45, 2.96]], "-2": [["C", 1.82, -0.82, 0.56], ["C", 0.2, 1.98, 0.56], ["C", 0.28, 0.16, -2.05], ["Si", -1.63, -0.94, -0.96], ["Si", 0.25, -1.71, 1.21], ["Si", -1.36, 1.07, 1.21], ["Si", 1.7, 0.98, 1.22], ["Si", 1.71, -0.8, -1.37], ["Si", 0.16, 1.88, -1.37], ["C", -1.43, -2.6, -1.92], ["C", -2.97, 0.07, -1.92], ["C", 0.14, -3.49, 0.58], ["C", -2.95, 1.86, 0.58], ["C", -1.4, 0.99, 3.1], ["C", 0.16, -1.71, 3.1], ["Si", -3.0, -1.73, 0.98]]}}}, "notes": {"on all the methods": ["Charges from +4 to −4 were calculated, in a supercell of 96 atoms whose images lie 10.1 Å apart. There, at one mean-value k-point, away from Γ, VASP relaxed 194 defect structures with PBEsol, and then, with r²SCAN, the best at each charge that the defect held. A relaxation stops, often at its first step in the second functional, once it is predicted to gain under 4 meV more in the first or 8 meV in the second (16 after its first step), and that gain is counted. One that runs out of steps may have up to 50 meV left. The size correction (after Kumagai and Oba) uses a static permittivity of 9.8 to 10.4 by axis. Of the structures in PBEsol, 64 began from random distortions on the reported site, at charges of +3, +2, +1, 0, −1 and −2, and two of these came to no usable end. Where PBEsol left other forms near the best there, the lowest few were relaxed in r²SCAN too. Last, eight in PBEsol began from the best structure of a nearby charge. That stage, with its finds carried to nearby charges, lowered the first supercell's own state by 0.06 eV at +3. Each of two sites of C had its own search through the charges. The numbers here are for the site C1, on which the defect costs least in r²SCAN, to within 0.05 eV, at a charge of 0.", "The levels on the other site are only for information, and are from r²SCAN's energies in the first supercell, counted from HSE06's valence-band top. On C2 it costs 0.12 eV more in mid-gap, and has (+3/+2) at 0.02 eV; (+2/+1) at 0.84 eV; (+1/0) at 1.71 eV; (0/−1) at 2.85 eV.", "Only the nearest neighbours are listed, so longer bonds may be left out.", "An element's sites are numbered in the order in which the structure lists them.", "Every value leaves out spin–orbit coupling, which in r²SCAN hardly changes the host's gap.", "The host was relaxed with its symmetry kept. On a coarser k-mesh that both codes took, VASP's gap with the supercell's PAW files differs from our DFT code's in HSE06 by +0.004 eV (+0.1%), and in DD-RSH-CAM by +0.027 eV (+0.8%).", "DD-RSH-CAM's share of exact exchange comes from the electronic permittivity in r²SCAN, and wasn't made self-consistent. Fitted to the screening in the random-phase approximation on r²SCAN's bands, its inverse range is 1.45 Å⁻¹.", "The search can still miss a lower structure. In 91 settled defects of a random sample, twelve further random starting structures at each charge that they held lowered the least energy at some Fermi level by over 0.1 eV in 11, in r²SCAN's first supercell. The median of those falls was 0.4 eV (17% of the gap), and the largest 1.9 eV. Counting unstable charges too, 27 of 424 states fell by over 0.1 eV. This record's values include no such further random structures.", "At a charge of +3, the stage with random starts replaced the search's earlier state, for a gain of under 0.5 eV. That earlier state didn't go on to any larger supercell or hybrid, where it could be the lower. ", "To scale any error here, 0.1 eV is 3.2% of this crystal's gap in HSE06. The tests and other runs of ours that the methods' notes cite mostly used earlier builds of the programs."], "on r²SCAN": ["Aligned by the mean electrostatic potential, HSE06's valence-band top lies 0.48 eV below r²SCAN's, and its conduction-band bottom 0.05 eV above r²SCAN's, whose gap is 2.61 eV with the supercell's settings. Unless it is said below, a deep level stays put while those edges move, so its depth changes by that edge's shift.", "With r²SCAN, VASP also relaxed the states that are stable or nearly so in a larger supercell, of 184 atoms whose images lie 13.0 Å apart, and corrected them likewise. That changed their energies by −0.05 eV at +3, −0.04 eV at +2, −0.01 eV at +1, −0.01 eV at 0, −0.02 eV at −1 and +0.02 eV at −2. The results include those changes, while the structures and the relaxation that follows a capture are the first cell's. Any other charge takes the change of the nearest one that was repeated. Counting from the valence-band top, the first cell alone gave (+3/+2) at 0.29 eV; (+2/+1) at 1.04 eV; (+1/0) at 1.73 eV; (0/−2) at 3.04 eV.", "The level (0/−2) takes more than one electron at once (negative U), and there the charge −1 lies 0.22 eV higher.", "At a charge of −2, it has 3 C at 2.07 Å and 6 Si at 2.11 to 2.33 Å, where C had 4 Si at 1.89 Å (of which 1 Si is now 3.60 Å away), and lies 1.7 Å off the site. At a charge of 0, it has 3 Si at 2.04 Å and 3 C at 2.26 Å, where C had 4 Si at 1.89 Å (of which 1 Si is now 2.75 Å away), and lies 1.1 Å off the site. At a charge of +1, with one unpaired electron and 85% of the atoms' spin on one Fe, it has 3 Si at 2.10 Å and 3 C at 2.21 to 2.30 Å, where C had 4 Si at 1.89 Å (of which 1 Si is now 2.84 Å away), and lies 1.1 Å off the site. At a charge of +2, with two unpaired electrons and 89% of the atoms' spin on one Fe, it has 3 Si at 2.15 Å and 3 C at 2.31 Å, where C had 4 Si at 1.89 Å (of which 1 Si is now 2.80 Å away), and lies 1.0 Å off the site. At a charge of +3, with three unpaired electrons and 85% of the atoms' spin on one Fe, it has 3 C at 2.03 Å and 3 Si at 2.22 Å, where C had 4 Si at 1.89 Å (of which 1 Si is now 3.59 Å away), and lies 1.5 Å off the site.", "At a charge of 0 the defect can capture a hole from the valence-band top, which frees 1.73 eV. The atoms then move, by 1.2 amu^½ Å in mass-weighted distance, and give 0.45 eV to phonons, so the emission peaks at 1.28 eV. Of that relaxation, 0.10 eV is the correction for the cell's size, mostly for the ions' polarisation beyond it. The motion and its forces are only those within the cell. By the forces that set off that motion, the phonons' mean energy is 73 meV, and so the Huang–Rhys factor is 6.2. That makes the band 0.43 eV wide at half its height in the cold, and 0.45 eV at 300 K. The two states' parabolas cross 0.90 eV up, which is the classical barrier to capture without light. Any error in HSE06's gap passes into these energies. Stiff modes rule the phonons' mean energy, so the Huang–Rhys factor is a lower bound. This isn't the light of a transition within Fe's own d or f shells, which wasn't calculated. In our tests of an earlier version of this method in GaN, emission peaks were 0.15 to 0.9 eV too low, or 4 to 26% of its gap.", "Where Fe has a partly filled d or f shell, its levels are less sure, since r²SCAN misplaces such a shell. That near the conduction-band bottom, and at so high a charge, (0/−2) may not lie in the gap at all, given the error of the correction for the cell's size.", "With the Fermi level at the valence-band top, the formation energy is 20.34 eV at a charge of −4. By these runs that charge is never stable, and in a larger cell the defect may not keep it.", "No formation energy is given at a charge of +4, where the spin that lay lowest in PBEsol had some of its charge in a band, so that the one that was kept may be an excited state.", "The size correction reaches 1.7 eV in the first supercell, so the energy at a charge of +3 is less sure. The level (+3/+2) lies inside r²SCAN's own valence band, and would leave the gap if it moved with that edge to HSE06's. HSE06 often makes so wide a gap too narrow, by a few tenths of an eV or, in the widest, by over 2 eV, so levels may lie further from one edge or both than is given, and one just inside the true gap may be missed. The edges' error also passes into the formation energies of charged states, and of those with a shallow or localised carrier.", "The chemical potentials rest on energies at 0 K in r²SCAN, by our DFT code, of the elements, the host and any competing phases, each relaxed within its symmetry and searched for lower magnetic states in small cells. Those phases were picked from lists of known and predicted crystals by earlier calculations and learned potentials' estimates, so one may have been missed. Unmeasured cells that seem to be only the host with a little of the guest weren't counted.", "The formation energy depends only on the difference between the two chemical potentials, and other pairs may give the same."], "on HSE06": ["Our DFT code then relaxed the perfect cell and ten of the defect's structures in HSE06, on the same lattice. The perfect cell's atoms hardly moved. The valence-band top and the gap of 3.14 eV are HSE06's by our DFT code for the crystal's own cell, whose atoms were relaxed likewise, but on a k-mesh and with its symmetry kept. That hardly changed the gap.", "At each structure's end our DFT code searched for a lower electronic state, with the net spin free. The atoms were held in that search, so it can miss a state that is lower only once they have moved. At a charge of +4 it found a state 1.00 eV lower, with a net moment of 2.0 μB, which isn't counted, since a carrier is in a band or a wide orbital there, which gains too much by exchange with itself in so small a cell.", "At a charge of 0 the defect was also relaxed from the structure and spin that it has in DD-RSH-CAM, which gave no clearly lower state that it holds tightly.", "With r²SCAN, VASP also relaxed the states that are stable or nearly so in a larger supercell, of 184 atoms whose images lie 13.0 Å apart, and corrected them likewise. That changed their energies by −0.05 eV at +3, −0.04 eV at +2, −0.01 eV at +1, −0.01 eV at 0, −0.02 eV at −1 and +0.02 eV at −2. HSE06 wasn't run in that cell, and its energies at those charges are given the same changes. Any other charge takes the change of the nearest one that was repeated.", "As the Fermi level rises through the gap, the defect's charge goes from +3 to +2, then +1, then 0, then −2. (+3/+2) lies 0.34 eV above the valence-band top and 2.79 eV below the conduction-band bottom. (+2/+1) lies 1.14 eV above the valence-band top and 2.00 eV below the conduction-band bottom. (+1/0) lies 1.89 eV above the valence-band top and 1.25 eV below the conduction-band bottom. (0/−2) lies 2.96 eV above the valence-band top and 0.18 eV below the conduction-band bottom. It takes more than one electron at once, but there the charge −1 lies 0.01 eV higher, so near that a negative U isn't shown.", "Counting from the valence-band top, the study from r²SCAN's energies, in the same gap, has (+3/+2) at 0.30 eV; (+2/+1) at 1.06 eV; (+1/0) at 1.73 eV; (0/−2) at 3.06 eV.", "At a charge of −2, it has 3 C at 2.06 Å and 6 Si at 2.10 to 2.33 Å, where C had 4 Si at 1.89 Å (of which 1 Si is now 3.59 Å away), and lies 1.7 Å off the site. At a charge of 0, it has 3 Si at 2.05 Å and 3 C at 2.25 Å, where C had 4 Si at 1.89 Å (of which 1 Si is now 2.72 Å away), and lies 1.1 Å off the site. At a charge of +1, with one unpaired electron and 77% of the atoms' spin on one Fe, it has 3 Si at 2.09 to 2.12 Å and 3 C at 2.20 to 2.33 Å, where C had 4 Si at 1.89 Å (of which 1 Si is now 2.80 Å away), and lies 1.1 Å off the site. At a charge of +2, with two unpaired electrons and 92% of the atoms' spin on one Fe, it has 3 Si at 2.17 Å and 3 C at 2.30 Å, where C had 4 Si at 1.89 Å (of which 1 Si is now 2.79 Å away), and lies 1.0 Å off the site. At a charge of +3, with three unpaired electrons and 84% of the atoms' spin on one Fe, it has 3 C at 2.05 Å and 3 Si at 2.23 Å, where C had 4 Si at 1.89 Å (of which 1 Si is now 3.50 Å away), and lies 1.5 Å off the site.", "The defect's own relaxation in HSE06 gained 0.05 eV at +4, 0.03 eV at +3, 0.01 eV at +2, 0.02 eV at +1, 0.02 eV at 0, 0.25 eV at −1, 0.01 eV at −2 and 0.25 eV at −4.", "At a charge of 0 the defect can capture a hole from the valence-band top, which frees 1.89 eV. The atoms then move, by 1.5 amu^½ Å in mass-weighted distance, and give 0.50 eV to phonons, so the emission peaks at 1.39 eV. Of that relaxation, 0.10 eV is the correction for the cell's size, mostly for the ions' polarisation beyond it. The motion and its forces are only those within the cell. By the forces that set off that motion, the phonons' mean energy is 71 meV, and so the Huang–Rhys factor is 7.1. That makes the band 0.45 eV wide at half its height in the cold, and 0.48 eV at 300 K. The two states' parabolas cross 0.95 eV up, which is the classical barrier to capture without light. Any error in HSE06's gap passes into these energies. Stiff modes rule the phonons' mean energy, so the Huang–Rhys factor is a lower bound. This isn't the light of a transition within Fe's own d or f shells, which wasn't calculated. This hybrid's light, as it's calculated here, wasn't checked against measurement.", "Where Fe has a partly filled d or f shell, its levels are less sure, since its starting structures and spins come from semilocal functionals, and a hybrid too can misplace such a shell. That near the conduction-band bottom, and at so high a charge, (0/−2) may not lie in the gap at all, given the error of the correction for the cell's size.", "HSE06 often makes so wide a gap too narrow, by a few tenths of an eV or, in the widest, by over 2 eV, so levels may lie further from one edge or both than is given, and one just inside the true gap may be missed."], "on DD-RSH-CAM": ["Our DFT code then relaxed the perfect cell and ten of the defect's structures in DD-RSH-CAM, on the same lattice. The perfect cell's atoms hardly moved. The valence-band top and the gap of 3.34 eV are DD-RSH-CAM's by our DFT code for the crystal's own cell, whose atoms were relaxed likewise, but on a k-mesh and with its symmetry kept. That hardly changed the gap. DD-RSH-CAM's share of exact exchange falls from 100% at short range to 15% at long range, which is the inverse of the crystal's electronic permittivity, and is half way between at 0.3 Å.", "At each structure's end our DFT code searched for a lower electronic state, with the net spin free. The atoms were held in that search, so it can miss a state that is lower only once they have moved. At a charge of +4 the state that counts is that search's, with four unpaired electrons, and lies 2.94 eV below the state with no net spin from which the search began, which is part of its gain on relaxing. At a charge of 0 the state that counts is that search's, with opposed moments and no net spin, and lies 0.56 eV below the state with no net spin from which the search began, which is part of its gain on relaxing. At a charge of −4 the state that counts is that search's, with opposed moments and no net spin, and lies 0.26 eV below the state with no net spin from which the search began, which is part of its gain on relaxing.", "At a charge of 0 the defect was also relaxed from the structure and spin that it has in HSE06, which gave no clearly lower state that it holds tightly.", "With r²SCAN, VASP also relaxed the states that are stable or nearly so in a larger supercell, of 184 atoms whose images lie 13.0 Å apart, and corrected them likewise. That changed their energies by −0.05 eV at +3, −0.04 eV at +2, −0.01 eV at +1, −0.01 eV at 0, −0.02 eV at −1 and +0.02 eV at −2. DD-RSH-CAM wasn't run in that cell, and its energies at those charges are given the same changes. Any other charge takes the change of the nearest one that was repeated.", "As the Fermi level rises through the gap, the defect's charge goes from +3 to +2, then +1, then 0, then −1. (+3/+2) lies 0.98 eV above the valence-band top and 2.36 eV below the conduction-band bottom. (+2/+1) lies 1.58 eV above the valence-band top and 1.76 eV below the conduction-band bottom. (+1/0) lies 2.57 eV above the valence-band top and 0.76 eV below the conduction-band bottom. (0/−1) lies 2.95 eV above the valence-band top and 0.39 eV below the conduction-band bottom.", "Counting from the valence-band top, the study from r²SCAN's energies, in HSE06's gap of 3.1 eV, has (+3/+2) at 0.30 eV; (+2/+1) at 1.06 eV; (+1/0) at 1.73 eV; (0/−2) at 3.06 eV. That puts (+3/+2) 2.84 eV, (+2/+1) 2.08 eV, (+1/0) 1.41 eV and (0/−2) 0.08 eV below HSE06's conduction-band bottom.", "At a charge of −1, with one unpaired electron and 66% of the atoms' spin on one Fe, it has 3 C at 2.01 to 2.12 Å and 5 Si at 2.13 to 2.40 Å, where C had 4 Si at 1.89 Å (of which 1 Si is now 3.49 Å away), and lies 1.6 Å off the site. At a charge of 0, it has 3 Si at 2.08 Å and 3 C at 2.32 Å, where C had 4 Si at 1.89 Å (of which 1 Si is now 2.66 Å away), and lies 1.0 Å off the site. At a charge of +1, with one unpaired electron and 63% of the atoms' spin on one Fe, it has 3 Si at 2.12 to 2.15 Å and 3 C at 2.26 to 2.40 Å, where C had 4 Si at 1.89 Å (of which 1 Si is now 2.71 Å away), and lies 1.0 Å off the site. At a charge of +2, with two unpaired electrons and 79% of the atoms' spin on one Fe, it has 3 Si at 2.19 Å and 3 C at 2.32 to 2.35 Å, where C had 4 Si at 1.89 Å (of which 1 Si is now 2.75 Å away), and lies 1.0 Å off the site. At a charge of +3, with three unpaired electrons and 87% of the atoms' spin on one Fe, it has 3 C at 2.10 Å and 3 Si at 2.24 Å, where C had 4 Si at 1.89 Å (of which 1 Si is now 3.37 Å away), and lies 1.4 Å off the site.", "The defect's own relaxation in DD-RSH-CAM gained 3.10 eV at +4, 0.11 eV at +3, 0.06 eV at +2, 0.11 eV at +1, 0.61 eV at 0, 0.40 eV at −1, 0.07 eV at −2 and 0.31 eV at −4.", "At a charge of +2 the defect can capture an electron from the conduction-band bottom, which frees 1.76 eV. The atoms then move, by 1.4 amu^½ Å in mass-weighted distance, and give 0.41 eV to phonons, so the emission peaks at 1.35 eV. Of that relaxation, 0.09 eV is the correction for the cell's size, mostly for the ions' polarisation beyond it. The motion and its forces are only those within the cell. By the forces that set off that motion, the phonons' mean energy is 66 meV, and so the Huang–Rhys factor is 6.2. That makes the band 0.39 eV wide at half its height in the cold, and 0.42 eV at 300 K. The two states' parabolas cross 1.1 eV up, which is the classical barrier to capture without light. Any error in DD-RSH-CAM's gap passes into these energies. Stiff modes rule the phonons' mean energy, so the Huang–Rhys factor is a lower bound. This isn't the light of a transition within Fe's own d or f shells, which wasn't calculated. This hybrid's light, as it's calculated here, wasn't checked against measurement.", "Where Fe has a partly filled d or f shell, its levels are less sure, since its starting structures and spins come from semilocal functionals, and a hybrid too can misplace such a shell."]}, "run_times": ["HSE06 single point, with a search for lower states, in our DFT code (96 atoms): 147 s on 8 vCPUs (AMD EPYC).", "HSE06 relaxation, with a search for lower states, in our DFT code (96 atoms): 65 s on 8 vCPUs (AMD EPYC).", "HSE06 band edges of the host in our DFT code, 2 runs (8 atoms): 6 to 9 s each on 16 vCPUs (AMD EPYC).", "HSE06 relaxation of the host's own cell in our DFT code (8 atoms): 11 s on 8 vCPUs (AMD EPYC).", "HSE06 relaxation, with a search for lower states, in our DFT code, 10 runs (96 atoms): 15 to 32 s each on one H200.", "DD-RSH-CAM single point, with a search for lower states, in our DFT code (96 atoms): 237 s on 8 vCPUs (AMD EPYC).", "DD-RSH-CAM relaxation, with a search for lower states, in our DFT code (96 atoms): 75 s on 8 vCPUs (AMD EPYC).", "DD-RSH-CAM band edges of the host in our DFT code, 2 runs (8 atoms): 7 to 9 s each on 16 vCPUs (AMD EPYC).", "DD-RSH-CAM relaxation of the host's own cell in our DFT code (8 atoms): 19 s on 8 vCPUs (AMD EPYC).", "DD-RSH-CAM relaxation, with a search for lower states, in our DFT code, 10 runs (96 atoms): 30 to 57 s each on one H200.", "HSE06 single point, with a search for lower states, in our DFT code (96 atoms): 16 s on one H200.", "DD-RSH-CAM single point, with a search for lower states, in our DFT code (96 atoms): 31 s on one H200.", "HSE06 single point of a reference in our DFT code, 2 runs (1 to 4 atoms): 16 to 43 s each on 8 vCPUs (AMD EPYC).", "r²SCAN single point, with a search for lower states, in our DFT code, 6 runs (96 atoms): 34 to 120 s each on 8 vCPUs (AMD EPYC, Intel Xeon).", "r²SCAN single point of a reference in our DFT code, 2 runs (1 to 4 atoms): 4 s each on 8 vCPUs (AMD EPYC).", "G₀W₀ of the host in our DFT code (8 atoms): 16 s on 16 vCPUs (AMD EPYC).", "G₀W₀ of a doped supercell in our DFT code, 2 runs (96 atoms): 44 s each on 16 vCPUs (AMD EPYC)."]}